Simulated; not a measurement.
{"material": "amorphous Hf₇₁Al₂₉ oxynitride with 10% N", "nominal_atomic_percent": {"Al": 10.48, "Hf": 25.66, "N": 6.39, "O": 57.47}, "how_its_cells_were_made": "The learned potential PET-MAD-S 1.6 cooled 6 melts of about 99 atoms (starting temperature 4100 to 4500 K) at 90 to 99 K/ps, with its pressure corrected to DFT's, to 45% of their starting temperature, and then to 300 K in a few ps. VASP, in r²SCAN+rVV10 without spin, then relaxed each glass's atoms and volume at 0 K. Springs kept the hot anions from pairing. So fast a quench leaves more disorder than a real glass has, and the composition may really crystallise or unmix.", "cell": "Number 4 of 6. One cell's values scatter about the glass's.", "atoms_in_the_cell": {"Al": 10, "Hf": 25, "N": 6, "O": 56}, "structure": {"method": "A learned potential's quench, last relaxed in r²SCAN+rVV10 by our DFT code.", "cubic_cell_side_angstrom": 10.418, "positions_angstrom": {"Al": [[8.7, 8.25, 0.12], [5.06, 1.83, 0.57], [3.17, 7.0, 10.28], [9.73, 3.52, 4.39], [0.96, 4.81, 2.8], [5.49, 2.77, 7.74], [0.65, 7.92, 8.64], [6.83, 4.05, 5.29], [0.81, 8.31, 1.4], [4.48, 4.88, 1.89]], "Hf": [[3.39, 3.79, 5.04], [8.84, 1.15, 1.41], [8.59, 5.72, 7.53], [3.03, 5.06, 7.99], [5.83, 9.93, 6.43], [0.55, 6.29, 5.2], [6.31, 1.9, 3.36], [8.3, 1.43, 6.15], [0.35, 3.1, 7.47], [5.82, 9.12, 1.43], [0.27, 0.82, 3.98], [4.1, 10.0, 9.19], [7.09, 3.99, 0.06], [2.05, 2.29, 0.92], [8.91, 8.71, 6.45], [8.6, 8.93, 3.38], [0.23, 5.29, 10.21], [3.33, 0.01, 3.56], [10.34, 0.37, 9.12], [6.33, 6.9, 4.78], [2.73, 1.0, 6.56], [3.19, 7.22, 3.39], [6.1, 7.13, 8.97], [8.13, 5.99, 2.28], [3.2, 8.04, 6.69]], "N": [[6.91, 7.87, 0.21], [9.19, 10.22, 4.98], [5.05, 8.57, 7.83], [7.09, 2.33, 1.37], [9.44, 7.68, 1.77], [2.31, 7.07, 8.43]], "O": [[2.09, 8.87, 2.55], [8.01, 2.93, 4.55], [9.67, 5.02, 3.34], [4.53, 4.06, 6.95], [10.22, 7.0, 7.01], [6.21, 5.1, 1.38], [1.36, 1.42, 8.14], [4.42, 7.08, 5.18], [1.97, 1.24, 2.56], [1.64, 4.15, 9.08], [8.77, 10.09, 10.32], [9.65, 4.4, 8.64], [6.96, 7.64, 2.92], [7.0, 8.65, 5.33], [3.8, 6.46, 1.5], [9.28, 1.78, 7.98], [0.84, 9.13, 10.14], [4.01, 9.77, 5.49], [7.12, 5.31, 8.91], [3.36, 1.25, 10.25], [5.65, 2.86, 9.5], [7.66, 10.28, 7.27], [10.23, 2.18, 5.58], [7.34, 10.3, 2.43], [8.86, 4.84, 0.73], [1.87, 7.87, 5.2], [9.76, 2.29, 2.91], [10.32, 9.32, 7.76], [4.55, 8.8, 3.02], [2.36, 5.54, 6.15], [6.98, 5.59, 6.23], [3.75, 5.13, 3.51], [7.72, 7.57, 7.73], [5.44, 3.4, 4.37], [0.15, 1.7, 0.29], [4.72, 1.12, 7.52], [3.99, 3.29, 1.27], [3.54, 1.82, 4.78], [4.07, 8.55, 0.11], [4.38, 5.9, 9.34], [9.78, 4.62, 6.02], [6.97, 2.96, 6.83], [7.09, 5.28, 3.85], [1.47, 6.79, 0.53], [1.73, 0.12, 5.06], [1.21, 4.15, 1.25], [2.26, 3.06, 6.66], [9.22, 7.44, 4.74], [9.66, 7.04, 9.47], [4.8, 0.96, 2.38], [1.33, 3.87, 4.21], [6.51, 0.86, 5.04], [2.65, 9.73, 7.76], [1.34, 6.42, 3.25], [5.66, 0.19, 0.0], [10.01, 10.12, 2.41]]}}, "density": {"method": "The volume that VASP's r²SCAN+rVV10 gave after the learned potential's quench.", "known_error": "It was 4% from the measured density (root mean square) in 45 oxide glasses and dense films.", "g_per_cm3": 8.39}, "thermal_conductivity": {"method": "Calculated by the harmonic theory of Allen and Feldman, in r²SCAN+rVV10 without spin, by our plane-wave PAW DFT code. That relaxed the cell's atoms again at its volume, to 0.003 eV/Å, and found its force constants by perturbation theory, at 500 eV and Γ. They were interpolated to 4×4×4 wavevectors, with the long-ranged forces of the Born charges. A mode's diffusivity sums its couplings to the others by the heat flux, and we gave that sum's delta function a Gaussian's standard deviation of 1.3 meV, which is four spacings of the lower half of the modes. The modes have Bose–Einstein statistics, and the structure is frozen at every temperature. Anharmonicity, the long free paths of sound waves, any electrons' heat and a film's interfaces are left out.", "known_error": "It usually reads low, and it failed its check on films. For about 55 bulk oxide glasses at room temperature, it gave a median 0.8 of the measured value, and 0.65 to 1.1 for eight in ten. About a quarter of those were measured as diffusivities, which we multiplied by our own heat capacities. For 19 oxide and nitride films the median was 0.8 too, but that range was 0.5 to 1.6, and it predicted the changes between one laboratory's films no better than assuming none. In–Zn and In–Ga–Zn oxides read 0.45 to 0.75, and no oxide of Hf or Zr could be checked. Other temperatures are nearly unchecked, and the cold values can be much lower still, as Si₃N₄'s was at 100 K.", "at_300_k_w_per_m_k": 0.858, "along_x_y_and_z_at_300_k_w_per_m_k": [0.814, 0.863, 0.896], "by_temperature_w_per_m_k": {"100 K": 0.378, "150 K": 0.543, "200 K": 0.679, "250 K": 0.782, "300 K": 0.858, "400 K": 0.955, "500 K": 1.01, "600 K": 1.04}}, "dielectric_response": {"method": "Perturbation theory in r²SCAN+rVV10 by our DFT code, on a shifted 2×2×2 mesh, with the ions' part from the harmonic modes at Γ. One soft mode can dominate that part in a cell.", "known_error": "These weren't themselves checked against measurements. In 356 oxide cells both constants were a median 2% above those of a method in VASP, whose static constant erred by about 25% against measured oxides. That one was 1.6 to 1.8 times too high for five of nine films with much La or Zr, and only 0.4 to 0.6 of the four highest measured constants, those of Nb₂O₅, SrTa₂O₆, LaLuO₃ and a bismuth borate.", "electronic_dielectric_constant": 4.37, "static_dielectric_constant": 17.9, "mean_born_charges_e": {"Al": 3.03, "Hf": 4.9, "N": -2.95, "O": -2.41}}, "run_times": ["r²SCAN+rVV10 relaxation, perturbation theory with a field and Allen–Feldman sums in our DFT code (97 atoms): 655 s on 16 vCPUs (AMD EPYC)."]}